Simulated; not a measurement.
{"material": "NiGa on AlN(10-10)", "family": "contacts to nitride semiconductors", "design": {"semiconductor": "AlN", "face": "(10-10)", "contact": "NiGa"}, "name": "NiGa on AlN(10-10)", "semiconductor": "AlN", "semiconductor_face": "(10-10)", "contact": "NiGa", "contact_structure": "CsCl type", "contact_space_group": "Pm-3m", "spin": "none, so any magnetic order is left out", "terminating_element": null, "segregated_element": null, "method": "Periodic cells of alternating semiconductor and contact, each with two interfaces and its own orientation of the contact, which takes the strain. The learned potential PET-MAD chose each cell's endings and arrangement. Our DFT code then relaxed all but the semiconductor's middle in r²SCAN (PAW, 480 eV). A barrier joins r²SCAN's Fermi level to the bulk's HSE06 band edges through the electrostatic potential in that middle, with spin–orbit coupling in the valence edge. It and the interface energy are means of the cell's two interfaces. The interface energy is against the bulk semiconductor and the strained contact, whose strain energy is the learned potential's, at the chemical potentials given, which are in the middle of any range that is left free, and against the pure element for any added atoms. That with no reservoir has each cell at the potentials that favour it least, of those that the two crystals allow. A relaxation has settled once its forces are under 0.12 eV/Å and the next step promises under 0.03 eV, or once they are under 0.35 eV/Å and two steps have gained under 0.03 eV.", "check_against_measurements": {"summary": "This method failed its comparison with measurements on such contacts. Against published electron barriers of 13 contacts on GaN and AlN, it was 1.16 eV off (root mean square), though studies of n-type and p-type layers differ by more than that among themselves. Within one study, the difference between two contacts was 1.00 eV off, which is worse than the 0.42 eV of predicting none. AlGaN₂, BN, most compounds and interface energies are unchecked. That comparison came before the search was made to favour stoichiometric faces, and a rerun of most of its cases was still worse than predicting none. The calculated gaps of GaN and AlN are 3.15 and 5.61 eV, against a measured 3.43 (Liu et al., MRS Proceedings) and 6.02 (Physical Review B 82, 075208, 2010). So these values are this method's, and aren't known to be a real contact's.", "properties": {}}, "notes": ["with one cell, the barrier is that of the arrangement found, and another search could give a different one", "every interface is clean and at 0 K; the search lets the outer 3 to 4 Å of each crystal mix, which for a reactive metal can take up most or all of the contact, as that may be only 11 Å thick", "the search is short and can miss the lowest arrangement, and the barriers have no image lowering or band bending", "the k-mesh is shifted to leave out the zone's centre, so states at a band's very edge aren't sampled; a negative barrier means that the Fermi level lies in the band, and its size is rough", "VASP supplied the band edges' small steps from the k-mesh to the true extrema, and the spin–orbit shift", "in choosing the cells, any more or less N than a stoichiometric face has was priced at whichever end of the semiconductor's range of chemical potentials favours it least"], "electron_barrier_eV": 2.96, "hole_barrier_eV": 2.65, "hse06_band_gap_eV": 5.61, "interface_energy_J_per_m2": 1.86, "interface_energy_with_no_reservoir_J_per_m2": 1.99, "values_are": "means over the cells", "cells_without_a_result": 0, "barrier_standard_error_eV": 0.27, "barrier_standard_error_is": "from the 0.27 eV by which such a contact's cells usually scatter", "chemical_potentials_against_the_elements_eV": {"Al": -1.63, "N": -1.63, "Ni": -0.36, "Ga": -0.36}, "cells": [{"contact_face": "(110)", "contact_strains_percent": [5.8, -6.5], "area_angstrom2": 46.3, "formula": "Al54Ga28N54Ni26", "electron_barrier_eV": 2.96, "hole_barrier_eV": 2.65, "interface_energy_J_per_m2": 1.86, "k_mesh": [6, 4, 1], "largest_force_eV_per_angstrom": 0.063, "relaxation_settled": true, "thickest_mixed_layer_angstrom": 0.0, "contact_atoms": 54, "contact_atoms_over_3.6_angstrom_from_the_semiconductors": 40, "structure_from_the_learned_potential": {"lattice_angstrom": [[3.106, 4.974, 0.0], [-6.212, 4.974, 0.0], [-1.544, 2.481, 38.802]], "species": ["Ga", "Ga", "Ga", "Ga", "Ni", "Ni", "Ni", "Ni", "Ni", "Ga", "Ga", "Ni", "Ni", "Ga", "Ga", "Al", "N", "N", "N", "Al", "Al", "Al", "N", "Al", "N", "Al", "N", "N", "Al", "N", "Al", "N", "Al", "N", "N", "N", "Al", "Al", "Al", "Al", "N", "Al", "N", "Al", "N", "Al", "N", "Al", "N", "Al", "N", "Al", "N", "Al", "N", "Al", "N", "Al", "N", "Al", "N", "Al", "N", "Al", "N", "Al", "N", "Al", "N", "Al", "N", "Al", "N", "Al", "N", "Al", "N", "Al", "N", "Al", "N", "Al", "N", "Al", "N", "Al", "N", "Al", "N", "Al", "N", "Al", "N", "Al", "N", "Al", "N", "Al", "N", "Al", "Al", "Al", "N", "N", "N", "Al", "N", "Al", "N", "Al", "N", "N", "Al", "N", "Al", "N", "Al", "Al", "Al", "N", "N", "N", "Al", "Ga", "Ga", "Ni", "Ni", "Ga", "Ga", "Ni", "Ni", "Ni", "Ni", "Ni", "Ga", "Ga", "Ga", "Ga", "Ni", "Ga", "Ni", "Ga", "Ni", "Ga", "Ni", "Ga", "Ni", "Ga", "Ni", "Ga", "Ni", "Ga", "Ni", "Ga", "Ni", "Ga", "Ni", "Ga", "Ni", "Ga", "Ni", "Ga"], "cartesian_positions_angstrom": [[2.252, 4.195, -15.387], [0.84, 1.864, -15.387], [-2.396, 4.257, -15.323], [-0.726, 6.742, -15.289], [-3.042, 6.748, -15.411], [-1.49, 1.933, -15.337], [-0.075, 4.259, -15.37], [-4.74, 4.05, -15.291], [-0.017, 0.537, -13.645], [-3.938, 5.504, -13.49], [0.802, 5.617, -13.436], [-1.555, 5.45, -13.372], [-3.112, 3.089, -13.203], [-2.526, 7.925, -13.168], [-0.563, 2.947, -13.136], [3.098, 5.025, -11.259], [-3.076, 8.097, -11.263], [-0.035, 3.098, -11.214], [-3.101, 3.07, -11.174], [-3.064, 4.917, -11.128], [-0.05, 4.973, -11.105], [-4.645, 7.475, -10.4], [-4.649, 5.584, -10.34], [-1.552, 7.48, -10.32], [1.547, 5.561, -10.304], [-1.571, 2.472, -10.3], [-1.569, 5.592, -10.251], [1.554, 3.073, -8.576], [-4.662, 4.992, -8.515], [-1.556, 8.067, -8.53], [1.558, 4.969, -8.499], [-1.553, 3.08, -8.519], [-1.559, 4.974, -8.46], [0.001, 0.598, -7.627], [0.004, 5.57, -7.615], [-3.115, 5.576, -7.614], [-3.111, 7.475, -7.631], [0.008, 2.494, -7.63], [-0.005, 7.471, -7.616], [-3.109, 4.987, -5.816], [-3.107, 3.088, -5.831], [0.001, 0.013, -5.822], [-3.109, 8.062, -5.84], [0.003, 4.984, -5.815], [0.003, 3.086, -5.839], [-1.553, 7.475, -4.931], [-1.553, 5.576, -4.931], [1.553, 2.501, -4.931], [-4.659, 5.576, -4.931], [-1.553, 2.501, -4.931], [1.553, 5.576, -4.931], [-1.553, 4.988, -3.138], [-1.553, 3.089, -3.138], [-4.659, 4.988, -3.138], [-1.553, 8.062, -3.138], [1.553, 4.988, -3.138], [1.553, 3.089, -3.138], [-3.106, 2.501, -2.242], [0.0, 5.576, -2.242], [-3.106, 7.475, -2.242], [-3.106, 5.576, -2.242], [0.0, 2.501, -2.242], [0.0, 0.602, -2.242], [0.0, 4.988, -0.448], [0.0, 3.089, -0.448], [-3.106, 4.988, -0.448], [-3.106, 3.089, -0.448], [0.0, 0.014, -0.448], [-3.106, 8.062, -0.448], [-1.553, 2.501, 0.448], [1.553, 5.576, 0.448], [-1.553, 7.475, 0.448], [-1.553, 5.576, 0.448], [1.553, 2.501, 0.448], [-4.659, 5.576, 0.448], [1.553, 4.988, 2.242], [1.553, 3.089, 2.242], [-1.553, 4.988, 2.242], [-1.553, 3.089, 2.242], [-4.659, 4.988, 2.242], [-1.553, 8.062, 2.242], [0.0, 2.501, 3.138], [0.0, 0.602, 3.138], [-3.106, 2.501, 3.138], [0.0, 5.576, 3.138], [-3.106, 7.475, 3.138], [-3.106, 5.576, 3.138], [0.0, 0.014, 4.931], [-3.106, 8.062, 4.931], [0.0, 4.988, 4.931], [0.0, 3.089, 4.931], [-3.106, 4.988, 4.931], [-3.106, 3.089, 4.931], [1.55, 2.501, 5.816], [-4.66, 5.576, 5.831], [-1.552, 2.501, 5.822], [1.55, 5.576, 5.839], [-1.55, 7.472, 5.815], [-1.55, 5.574, 5.839], [-4.662, 4.986, 7.617], [-1.543, 4.983, 7.63], [1.55, 4.99, 7.631], [1.546, 3.092, 7.614], [-1.546, 8.059, 7.614], [-1.55, 3.087, 7.626], [-3.109, 7.464, 8.46], [-3.104, 5.57, 8.519], [0.007, 7.46, 8.499], [-0.002, 0.61, 8.53], [-0.0, 2.508, 8.515], [0.003, 5.563, 8.576], [-3.118, 8.083, 10.252], [-3.119, 4.963, 10.301], [-3.106, 3.079, 10.303], [-3.1, 9.97, 10.32], [0.014, 3.102, 10.34], [0.017, 4.992, 10.4], [-1.598, 7.467, 11.106], [-4.614, 7.409, 11.129], [-4.65, 5.56, 11.175], [-1.584, 5.59, 11.217], [1.586, 5.614, 11.263], [-1.556, 2.543, 11.257], [-2.117, 5.437, 13.134], [2.133, 5.442, 13.164], [-4.665, 5.585, 13.205], [-3.109, 7.94, 13.373], [-0.752, 8.101, 13.442], [0.722, 3.024, 13.492], [-1.57, 3.031, 13.641], [-0.085, 1.565, 15.288], [-1.633, 6.746, 15.374], [-3.042, 4.425, 15.339], [1.618, 4.265, 15.41], [-2.277, 9.23, 15.291], [-3.952, 6.745, 15.323], [0.695, 6.682, 15.379], [-0.713, 4.348, 15.391], [-3.122, 8.005, 17.373], [2.319, 5.51, 17.417], [-0.01, 5.518, 17.412], [-0.784, 8.021, 17.341], [-4.669, 5.488, 17.341], [0.753, 2.976, 17.339], [-1.568, 3.032, 17.408], [-2.341, 5.528, 17.416], [-1.571, 6.81, 19.402], [-2.345, 9.255, 19.401], [1.542, 4.211, 19.402], [0.764, 6.755, 19.402], [-3.131, 4.251, 19.403], [-3.896, 6.732, 19.402], [-0.002, 1.804, 19.4], [-0.789, 4.273, 19.398], [-0.007, 5.507, 21.388], [-0.779, 8.015, 21.46], [-3.116, 8.003, 21.43], [2.323, 5.509, 21.384], [-1.562, 3.038, 21.39], [-2.337, 5.528, 21.388], [-4.666, 5.482, 21.464], [0.759, 2.97, 21.462]]}, "structure_relaxed_in_r2scan": {"lattice_angstrom": [[3.106, 4.974, 0.0], [-6.212, 4.974, 0.0], [-1.52, 2.47, 38.778]], "species": ["Ga", "Ga", "Ga", "Ga", "Ni", "Ni", "Ni", "Ni", "Ni", "Ga", "Ga", "Ni", "Ni", "Ga", "Ga", "Al", "N", "N", "N", "Al", "Al", "Al", "N", "Al", "N", "Al", "N", "N", "Al", "N", "Al", "N", "Al", "N", "N", "N", "Al", "Al", "Al", "Al", "N", "Al", "N", "Al", "N", "Al", "N", "Al", "N", "Al", "N", "Al", "N", "Al", "N", "Al", "N", "Al", "N", "Al", "N", "Al", "N", "Al", "N", "Al", "N", "Al", "N", "Al", "N", "Al", "N", "Al", "N", "Al", "N", "Al", "N", "Al", "N", "Al", "N", "Al", "N", "Al", "N", "Al", "N", "Al", "N", "Al", "N", "Al", "N", "Al", "N", "Al", "N", "Al", "Al", "Al", "N", "N", "N", "Al", "N", "Al", "N", "Al", "N", "N", "Al", "N", "Al", "N", "Al", "Al", "Al", "N", "N", "N", "Al", "Ga", "Ga", "Ni", "Ni", "Ga", "Ga", "Ni", "Ni", "Ni", "Ni", "Ni", "Ga", "Ga", "Ga", "Ga", "Ni", "Ga", "Ni", "Ga", "Ni", "Ga", "Ni", "Ga", "Ni", "Ga", "Ni", "Ga", "Ni", "Ga", "Ni", "Ga", "Ni", "Ga", "Ni", "Ga", "Ni", "Ga", "Ni", "Ga"], "cartesian_positions_angstrom": [[2.213, 4.21, -15.354], [0.845, 1.846, -15.345], [-2.434, 4.258, -15.314], [-0.731, 6.728, -15.239], [-3.036, 6.793, -15.426], [-1.496, 1.897, -15.378], [-0.122, 4.203, -15.346], [-4.769, 4.049, -15.292], [-0.023, 0.53, -13.617], [-3.943, 5.534, -13.499], [0.795, 5.583, -13.441], [-1.574, 5.412, -13.382], [-3.104, 3.091, -13.183], [-2.55, 7.932, -13.186], [-0.547, 2.908, -13.146], [3.098, 5.025, -11.259], [-3.071, 8.096, -11.257], [-0.035, 3.119, -11.214], [-3.097, 3.094, -11.155], [-3.06, 4.943, -11.141], [-0.036, 4.996, -11.126], [-4.648, 7.481, -10.41], [-4.649, 5.593, -10.329], [-1.545, 7.489, -10.328], [1.555, 5.576, -10.289], [-1.564, 2.488, -10.309], [-1.559, 5.605, -10.245], [1.556, 3.08, -8.566], [-4.66, 4.997, -8.526], [-1.554, 8.073, -8.521], [1.56, 4.977, -8.51], [-1.55, 3.089, -8.509], [-1.554, 4.982, -8.476], [0.003, 0.601, -7.621], [0.007, 5.574, -7.61], [-3.112, 5.579, -7.612], [-3.109, 7.478, -7.638], [0.01, 2.499, -7.637], [-0.002, 7.476, -7.623], [-3.109, 4.988, -5.825], [-3.107, 3.09, -5.825], [0.001, 0.014, -5.83], [-3.108, 8.062, -5.834], [0.002, 4.985, -5.823], [0.004, 3.086, -5.833], [-1.553, 7.475, -4.931], [-1.553, 5.576, -4.931], [1.553, 2.501, -4.931], [-4.659, 5.576, -4.931], [-1.553, 2.501, -4.931], [1.553, 5.576, -4.931], [-1.553, 4.988, -3.138], [-1.553, 3.089, -3.138], [-4.659, 4.988, -3.138], [-1.553, 8.062, -3.138], [1.553, 4.988, -3.138], [1.553, 3.089, -3.138], [-3.106, 2.501, -2.242], [0.0, 5.576, -2.242], [-3.106, 7.475, -2.242], [-3.106, 5.576, -2.242], [0.0, 2.501, -2.242], [0.0, 0.602, -2.242], [0.0, 4.988, -0.448], [0.0, 3.089, -0.448], [-3.106, 4.988, -0.448], [-3.106, 3.089, -0.448], [0.0, 0.014, -0.448], [-3.106, 8.062, -0.448], [-1.553, 2.501, 0.448], [1.553, 5.576, 0.448], [-1.553, 7.475, 0.448], [-1.553, 5.576, 0.448], [1.553, 2.501, 0.448], [-4.659, 5.576, 0.448], [1.553, 4.988, 2.242], [1.553, 3.089, 2.242], [-1.553, 4.988, 2.242], [-1.553, 3.089, 2.242], [-4.659, 4.988, 2.242], [-1.553, 8.062, 2.242], [0.0, 2.501, 3.138], [0.0, 0.602, 3.138], [-3.106, 2.501, 3.138], [0.0, 5.576, 3.138], [-3.106, 7.475, 3.138], [-3.106, 5.576, 3.138], [0.0, 0.014, 4.931], [-3.106, 8.062, 4.931], [0.0, 4.988, 4.931], [0.0, 3.089, 4.931], [-3.106, 4.988, 4.931], [-3.106, 3.089, 4.931], [1.55, 2.502, 5.825], [-4.659, 5.577, 5.826], [-1.551, 2.501, 5.83], [1.55, 5.576, 5.834], [-1.55, 7.472, 5.823], [-1.549, 5.573, 5.833], [-4.66, 4.99, 7.624], [-1.542, 4.986, 7.637], [1.551, 4.993, 7.639], [1.548, 3.093, 7.612], [-1.545, 8.062, 7.61], [-1.549, 3.089, 7.621], [-3.106, 7.47, 8.476], [-3.102, 5.576, 8.51], [0.008, 7.465, 8.51], [-0.0, 0.614, 8.521], [0.0, 2.512, 8.527], [0.004, 5.568, 8.567], [-3.11, 8.093, 10.246], [-3.115, 4.977, 10.31], [-3.102, 3.091, 10.29], [-3.097, 9.977, 10.328], [0.011, 3.108, 10.33], [0.013, 4.996, 10.411], [-1.587, 7.485, 11.128], [-4.611, 7.43, 11.14], [-4.648, 5.582, 11.155], [-1.585, 5.608, 11.216], [1.59, 5.611, 11.257], [-1.559, 2.54, 11.259], [-2.094, 5.397, 13.149], [2.116, 5.448, 13.186], [-4.656, 5.583, 13.183], [-3.116, 7.902, 13.384], [-0.749, 8.071, 13.442], [0.725, 3.049, 13.499], [-1.567, 3.019, 13.617], [-0.098, 1.565, 15.295], [-1.662, 6.69, 15.353], [-3.035, 4.381, 15.381], [1.637, 4.304, 15.422], [-2.27, 9.215, 15.245], [-3.974, 6.74, 15.311], [0.672, 6.69, 15.347], [-0.695, 4.328, 15.352], [-3.125, 8.018, 17.318], [2.299, 5.528, 17.449], [-0.035, 5.516, 17.352], [-0.795, 7.991, 17.336], [-4.691, 5.44, 17.263], [0.754, 2.977, 17.326], [-1.574, 3.052, 17.336], [-2.366, 5.539, 17.439], [-1.61, 6.874, 19.388], [-2.361, 9.288, 19.387], [1.533, 4.145, 19.394], [0.738, 6.749, 19.393], [-3.149, 4.224, 19.398], [-3.93, 6.704, 19.392], [-0.032, 1.879, 19.383], [-0.804, 4.292, 19.384], [-0.024, 5.49, 21.427], [-0.783, 7.973, 21.446], [-3.113, 8.018, 21.46], [2.308, 5.531, 21.328], [-1.563, 3.065, 21.44], [-2.357, 5.541, 21.343], [-4.683, 5.42, 21.519], [0.764, 2.96, 21.452]]}}], "notes_on_the_results": {"notes": ["the search could add or remove atoms at the chemical potentials given, as if from a reservoir, and the interface energy includes what that gained; had the two crystals been their only source, with pure elements left over, the same cells would give 1.99 J/m², or less if those elements reacted in turn"]}, "run_times": ["structure search with the learned potential PET-MAD (162 atoms): 978 s on 16 vCPUs (AMD EPYC).", "r²SCAN relaxation in our DFT code (162 atoms): 204 s on 16 vCPUs (AMD EPYC).", "r²SCAN single point in our DFT code (162 atoms): 1,017 s on 16 vCPUs (AMD EPYC)."]}